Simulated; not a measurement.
{"formula": "ZrTiSb", "space_group": "I4/mmm", "property": "Bader charges", "method": {"name": "r²SCAN, with Bader's analysis of the density", "program": "our DFT code", "known_error": "In our tests on over 100 crystals, our DFT code's and VASP's mean charges of an element differed by 0.01 e in the median, and by about 0.3 e at most, in perchlorates, where our DFT code's match a calculation with all the electrons."}, "notes": ["A Bader charge is not an oxidation state: in a salt it's usually smaller, and in an alloy it also counts how the atoms share the space.", "Our own script averages the atoms' charges, and gives any maximum of the density on a bond between two like atoms of a non-metal or metalloid to those atoms.", "Electrons between the atoms, as in an electride, count as an atom's unless the density has a maximum there.", "The values leave out spin–orbit coupling."], "caution": "The crystal's structure or ground state is in some doubt; see the notes after the results.", "structure": {"cell": {"a": 4.001, "c": 15.495}, "sites": [["Zr", "4e", 0, 0, 0.1775], ["Ti", "4c", 0, 0.5, 0], ["Sb", "4e", 0, 0, 0.3688]], "relaxed_in": "r²SCAN", "starting_structure": "a calculated one from the Open Quantum Materials Database"}, "values": {"mean_charges_e": {"Zr": 1.19, "Ti": 0.73, "Sb": -1.92}, "mean_basin_volumes_Å3": {"Zr": 17.4, "Ti": 14.1, "Sb": 30.5}}, "ground_state": {"method": "r²SCAN", "program": "our DFT code", "energy_above_hull_meV_per_atom": 0, "magnetic_order": "antiferromagnetic"}, "notes_on_the_results": {"notes": ["The remaining notes are on the crystal's structure and ground state.", "Only some starts reach its moments, and DFT often gives such a metal moments that the real one lacks, so this one's may not be real.", "In its magnetic order, a distortion strains the crystal by up to 0.5% and shifts atoms by up to 0.02 Å, which is averaged out in the structure that is given."]}, "run_times": {"this_property": ["Our DFT code, r²SCAN single point with Bader charges (12 atoms, 400 k-points, spin-polarised): 91 s on 16 vCPUs (AMD EPYC)."]}}